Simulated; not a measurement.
{"formula": "ScTi2In4", "space_group": "I4/mmm", "property": "relaxed structure and formation energy", "method": {"name": "r²SCAN", "program": "dft", "known_error": "On alloys and other crystals with few anions or none in our tests, it missed measured formation enthalpies by 0.05 eV per atom and volumes by 1.5% on average. Its competing phases and elements may have used any of our builds. Put on one zero, their energies agreed within 0.13 meV per atom in nine of ten, but about one magnetic run in fifty ended in another state."}, "notes": ["A learned potential took the relaxation's first steps, and DFT finished it. No distortion of lower symmetry was looked for, except any that an order of spins or orbitals brings, so the crystal may be unstable against one.", "The hull is built from a list of measured and predicted phases of these elements, in the same method. Most of those were relaxed by a learned potential and then loosely by DFT, which in a few left the potential's cell as it was.", "In our tests the cohesive energies of 22 transition metals missed by 0.4 eV per atom on average, and a compound carries its elements' errors in proportion.", "The states at the Fermi level are averaged over about 0.1 eV.", "The formation energy is relative to hcp Sc (ferromagnetic in r²SCAN, unlike the real metal; the moments lower that metal by about 40 meV per Sc atom), ω-Ti (lower in r²SCAN than its usual form) and tetragonal In.", "Our list of phases has no other structure of this formula, so none was compared.", "r²SCAN can give a metal moments that are too large, or that the real one lacks, and can choose the wrong order."], "structure": {"cell": {"a": 7.137, "c": 5.824}, "sites": [["Sc", "2a", 0, 0, 0], ["Ti", "4d", 0, 0.5, 0.25], ["In", "8h", 0.2951, 0.2951, 0]], "relaxed_in": "r²SCAN", "before_relaxation": {"source": "a calculated one from the Alexandria database", "space_group": "I4/mmm", "cell": {"a": 7.198, "c": 5.761}, "sites": [["Sc", "2a", 0, 0, 0], ["Ti", "4d", 0, 0.5, 0.25], ["In", "8h", 0.2942, 0.2942, 0]]}}, "values": {"formation_energy_eV_per_atom": -0.319, "energy_above_hull_meV_per_atom": 31, "cohesive_energy_eV_per_atom": 3.6, "band_gap_eV": 0.0, "states_at_fermi_level_per_eV_per_atom": 0.56, "unenhanced_sommerfeld_coefficient_mJ_per_K2_per_mol_of_atoms": 1.33, "density_g_per_cm3": 6.72, "volume_Å3_per_atom": 21.19, "magnetic_order": "antiferromagnetic", "kind_of_order_is_decided_in_this_method": true, "net_moment_μB_per_formula_unit": 0.0, "dimensions_of_bonding": 3, "is_polar": false, "nearest_neighbours_Å": {"Ti–Ti": 2.91, "In–In": 2.92, "Sc–In": 2.98}, "neighbours": {"Sc": "12 In (4 at 2.98 and 8 at 3.57 Å)", "Ti": "2 Ti at 2.91 Å and 8 In at 2.95 Å", "In": "4 In (2 at 2.92 and 2 at 3.05 Å), 4 Ti at 2.95 Å and 3 Sc (1 at 2.98 and 2 at 3.57 Å)"}, "shortest_distances_of_other_pairs_Å": {"Sc–Ti": 3.85}, "lowest_mixture_of_other_formulas": [{"formula": "TiIn", "space_group": "P4/mmm", "share_of_atoms": 0.571, "formation_energy_eV_per_atom": -0.263, "structure_is_from": "the Materials Project"}, {"formula": "ScIn2", "space_group": "Cmmm", "share_of_atoms": 0.429, "formation_energy_eV_per_atom": -0.467, "structure_is_from": "the Materials Project"}], "energy_above_that_mixture_meV_per_atom": 31}, "notes_on_the_results": {"notes": ["The relaxed crystal is itself among the listed phases, one built by analogy with a form of ScTi₂Ga₄."]}, "run_times": {"relaxation_and_ground_state": ["The learned potential PET-MAD, first guess at the structure, which DFT may not use (7 atoms): 13 s on 4 vCPUs (AMD EPYC).", "r²SCAN single point, 10 runs: from 5 s (7 atoms, 6×6×6 k-mesh, light settings) to 30 s (7 atoms, 640 k-points, spin-polarised) on 4 vCPUs (AMD EPYC), summing to 3.3 min.", "r²SCAN single point, 7 runs (spin-polarised): from 11 s (14 atoms, 108 k-points, light settings) to 50 s (28 atoms, 160 k-points) on 16 vCPUs (AMD EPYC), summing to 2.7 min.", "r²SCAN relaxation, 2 runs (spin-polarised): 14 s (7 atoms, 256 k-points, 5 steps) and 38 s (28 atoms, 160 k-points, 3 steps) on 16 vCPUs (AMD EPYC).", "r²SCAN single point (7 atoms, 6×6×6 k-mesh, spin-polarised, light settings): 82 s on 4 vCPUs (AMD EPYC).", "r²SCAN single point with band energies (14 atoms, 320 k-points, bands at 98 k-points, spin-polarised): 37 s on 16 vCPUs (AMD EPYC).", "Together these used 86 vCPU-minutes."]}}